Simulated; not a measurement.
{"formula": "GaTeCl", "space_group": "Pnnm", "property": "point defect", "of": {"defect": "interstitial H"}, "method": {"name": "DD-RSH-CAM supercell at one k-point, with the atoms held where r²SCAN+rVV10 left them after a search in PBEsol, and corrected for its size", "program": "VASP 6.6.1, with our DFT code for the band gap and the permittivities, and pydefect 0.10.1 for the correction", "known_error": "Hydrogen's levels were 0.13 eV from measured ones on average in eight semiconductors, though in wide gaps it came out deep where a shallow state is also seen."}, "notes": ["Charges from +1 to −1 were calculated, in a supercell of 48 atoms whose images lie 10.0 Å apart. There, at one mean-value k-point, away from Γ, VASP relaxed eleven defect structures with PBEsol, and then, with r²SCAN+rVV10, the best at each charge that the defect held. A relaxation stops, often at its first step in the second functional, once it is predicted to gain under 4 meV more in the first or 8 meV in the second, and that gain is counted. One that runs out of steps may have up to 50 meV left. The size correction (after Kumagai and Oba) uses a static permittivity of 5.5 to 11.6 by axis.", "VASP then ran DD-RSH-CAM on four of the defect's structures and on the perfect cell, with the atoms held. Those are the states that were stable in r²SCAN or might become so, and the hybrid hasn't tested any other charge. The valence-band top is the perfect cell's highest level, moved by r²SCAN's step from its k-point to the true top, and the gap of 3.6 eV is DD-RSH-CAM's by our DFT code. These values leave out spin–orbit coupling, which narrows the ground state's gap by 0.16 eV. DD-RSH-CAM's share of exact exchange falls from 100% at short range to 18% at long range, which is the inverse of the crystal's electronic permittivity, and is half way between at 0.4 Å.", "Only its likeliest places were calculated, so a lower one may have been missed. Only the nearest neighbours are listed, so longer bonds may be left out.", "The remaining notes are on the crystal's structure and ground state.", "The gap in r²SCAN+rVV10 is typically 20 to 30% too narrow, by our tests.", "With spin–orbit coupling a gap in r²SCAN+rVV10 is usually too narrow, so it needn't be nearer the real one than the gap without."], "caution": "Some of these results are doubtful; see the notes after them.", "structure": {"cell": {"a": 5.847, "b": 14.401, "c": 4.086}, "sites": [["Ga", "4g", 0.0168, 0.1875, 0], ["Te", "4g", 0.2417, 0.3455, 0], ["Cl", "4g", 0.2622, 0.0727, 0]], "relaxed_in": "r²SCAN+rVV10", "starting_structure": "a measured one from the Crystallography Open Database"}, "values": {"host_band_gap_eV": 3.6, "stable_charges": [1, -1], "transition_levels": [{"charges": "+1/-1", "above_valence_band_eV": 2.23, "below_conduction_band_eV": 1.37}]}, "ground_state": {"method": "r²SCAN+rVV10", "program": "our DFT code", "energy_above_hull_meV_per_atom": 0, "magnetic_order": "none"}, "notes_on_the_results": {"notes": ["As the Fermi level rises through the gap, the defect's charge goes from +1 to −1. (+1/−1) lies 2.23 eV above the valence-band top and 1.37 eV below the conduction-band bottom. It takes more than one electron at once (negative U), and there the charge 0 lies 0.78 eV higher.", "Counting from the valence-band top, the study from r²SCAN+rVV10's energies, in HSE06's gap of 3.0 eV, has (+1/−1) at 1.71 eV. That puts (+1/−1) 1.32 eV below HSE06's conduction-band bottom.", "At a charge of +1, it has 2 Cl at 1.51 to 1.63 Å. At a charge of −1, it has 1 Ga at 1.56 Å, and one Ga atom has moved 1.0 Å towards it.", "At a charge of −1 at least one starting structure didn't settle, or rearranged the whole cell, and is left out.", "The remaining notes are on the crystal's structure and ground state.", "Learned potentials relaxed some other structures of this formula and put them higher, and DFT didn't calculate them, so one may still be lower."]}, "run_times": {"this_property": ["Our DFT code, r²SCAN DFPT permittivity and Born charges with their ground state (12 atoms, 48 k-points, 210-point k-mesh for the density and further k-points of its own for the field's response): 1.7 min on 16 vCPUs (AMD EPYC).", "Our DFT code, RPA@r²SCAN dielectric matrix at one q-point with its ground state (12 atoms, 4 k-points, 1,435 empty bands, 150 eV screening cutoff): 42 s on 16 vCPUs (AMD EPYC).", "Our DFT code, DD-RSH-CAM single point (12 atoms, 24 k-points): 57 s on 16 vCPUs (AMD EPYC).", "Our DFT code, DD-RSH-CAM's screened stand-in single point with band energies (12 atoms, 24 k-points, bands at 2 k-points): 95 s on 16 vCPUs (AMD EPYC).", "Our DFT code, r²SCAN single point, 2 runs (12 atoms): 10 s (24 k-points) and 18 s (112 k-points) on 4 vCPUs (AMD EPYC).", "Our DFT code, r²SCAN single point with band energies (12 atoms, 24 k-points, bands at 58 k-points): 9 s on 16 vCPUs (AMD EPYC).", "Our DFT code, r²SCAN single point with band energies, 2 runs (12 atoms, 24 k-points): 8 s (bands at 7 k-points) and 17 s (bands at 27 k-points) on 4 vCPUs (AMD EPYC).", "Our DFT code, HSE06 single point with band energies (12 atoms, 24 k-points, bands at 2 k-points): 72 s on 16 vCPUs (AMD EPYC).", "Our DFT code, r²SCAN single point with band energies (12 atoms, 64 k-points, bands at 4 k-points): 17 s on 4 vCPUs (Intel Xeon).", "Our DFT code, r²SCAN DFPT Γ-point phonons, permittivity and Born charges with their ground state (12 atoms, 48 k-points, 210-point k-mesh for the density and further k-points of its own for the field's response): 1.7 min on 16 vCPUs (AMD EPYC).", "pydefect, finite-size charge corrections, 19 runs: 2 to 3 s each on 4 vCPUs (AMD EPYC), summing to 47 s.", "Its runs, timed or not, include those on the perfect crystal, and the semilocal search for the defect's structures."]}}